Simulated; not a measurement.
{"formula": "Gd2MgO2Se2", "space_group": "P4_2/nmc", "property": "Mössbauer parameters", "of": {"nucleus": "155Gd"}, "method": {"name": "r²SCAN", "program": "dft", "known_error": "In our tests its isomer shifts missed 17 measured ones by 0.02 mm/s on average, of a range of 0.7."}, "notes": ["The parameters are for atoms at rest. Velocities are for the γ ray of 86.5 keV. The coupling is eQVzz, for the ground level's tabulated quadrupole moment Q of +1270 mb (Stone, IAEA, INDC(NDS)-0833, 2021).", "The isomer shift is against a source in SmPd₃, from the density at the nucleus by a straight line that is fitted to the measured shifts of 17 sites. Thirteen of those sites are in closely related silicides, and none is in an oxide. In our tests on three metals, Vzz was 0.4 to 1.6 times the measured one.", "Spin–orbit coupling is left out, which can move the gradients at and beside Gd. In our tests it moved some heavy elements' by next to nothing, and Bi's in Bi₂Se₃ by over half.", "The gradients are those of the magnetic state, whose order, uneven filling of the orbitals or slight distortion can give a site a gradient or an asymmetry that the structure's symmetry forbids.", "The remaining notes are on the crystal's structure and ground state.", "The gap in r²SCAN is typically 20 to 30% too narrow, by our tests.", "r²SCAN can choose the wrong magnetic order, or give one to a crystal that really has none."], "structure": {"origin_choice": 2, "cell": {"a": 3.898, "c": 18.356}, "sites": [["Gd", "4d", 0.25, 0.25, 0.0629], ["Mg", "2a", 0.75, 0.25, 0.75], ["O", "4c", 0.75, 0.25, 0.5007], ["Se", "4d", 0.25, 0.25, 0.3421]], "relaxed_in": "r²SCAN", "starting_structure": "a calculated one, made by putting other elements into a structure from the Materials Project or the Crystallography Open Database and relaxing it with the learned potential PET-OMat"}, "values": {"sites": {"Gd": {"isomer_shift_mm_per_s": 0.51, "quadrupole_coupling_mm_per_s": 6.09, "Vzz_1e21_V_per_m2": 13.8, "asymmetry": 0.04, "Vzz_axis": "along c"}}}, "ground_state": {"method": "r²SCAN", "program": "dft", "energy_above_hull_meV_per_atom": 29, "magnetic_order": "antiferromagnetic"}, "notes_on_the_results": {"notes": ["No hyperfine field is given, since in our tests at Eu and Gd its contact part was 3 to 8 times the whole measured field."]}, "run_times": {"this_property": ["r²SCAN single point with electric field gradients (14 atoms, 128 k-points, spin-polarised): 57 s on 4 vCPUs (AMD EPYC)."]}}